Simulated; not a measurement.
{"molecule": "SiMe2(OSiMe3)", "what": "The cross section and rate for the ionisation of dimethyl(trimethylsiloxo)silicon by electrons, with its polarisability, in the gas", "formula": "C5H15OSi2", "ligands": {"Me": "methyl", "OSiMe3": "trimethylsiloxo"}, "about": "Each species is calculated as one molecule in vacuum, in its lowest form found. Molecules are chosen to fill series, and some have never been made.", "series": ["The ions of MMe2(OSiMe3), in the gas", "The ions of Si(OSiMe3)X2, in the gas", "The ions of SiMe2X, in the gas"], "method": {"structure": "The lowest form found of the neutral, a doublet, from starts that the learned potential OrbMol-v2 proposed. It was relaxed in ωB97X-D3(BJ), in PySCF.", "cross_section": "The binary-encounter-Bethe (BEB) model of Kim and Rudd (Phys. Rev. A 50, 3954), a formula with no fitted constant, on the binding and kinetic energies of Hartree–Fock orbitals from PySCF 2.15.1. Those are in def2-TZVP. The level with the largest share (96%) of the orbital that ωB97X-D3(BJ)'s ion lacks is moved to ωB97M-V's vertical ionisation energy, as is any that lies above that, and the others keep Hartree–Fock's energies, which are often too deep. The rates depend strongly on those levels, so they're rougher than the peak. It's the total over all the ions that a collision gives, but leaves out excitation followed by autoionisation. Orbitals of like energies are listed together. Atoms beyond Ne have that basis uncontracted, and SBKJC core potentials, after Huo and Kim (Chem. Phys. Lett. 319, 576). Ionisation from those cores is left out.", "on_G₀W₀'s_levels": "The same sum, on ωB97X-D3(BJ)'s orbitals in that basis, with their binding energies from PySCF's G₀W₀ (density-fitted, by analytic continuation), and with no level moved. Each estimates a band of the photoelectron spectrum, without spin–orbit coupling, though beyond about 20 eV a real band often breaks up into satellites. Levels that DFT puts deeper than 40 eV only keep DFT's energies, and are marked so. A level's make-up is Löwdin's, in the free atoms' orbitals. Each spin has levels of its own, which only roughly stand for the ion's multiplets.", "dipole_and_polarisability": "ωB97M-V without its VV10 term, in PySCF, with all electrons in x2c-TZVPPall and diffuse functions. The polarisability is the electronic part alone, from the dipole in small static fields."}, "checks_against_measurements": ["On 13 measured peak cross sections of main-group molecules (etchants, CO2 and halides of Si, Ga, Ge and Sn), BEB on Hartree–Fock's levels is off by a mean of 1.54 Å² (20.6%), and it misses the limits that were set beforehand (20% in values, 50% in their differences, and 85% of those with the right sign). Its mean signed error is -9.8%, and its largest is 3.71 Å². Its differences between related molecules are 38% off, and 10 of the 11 that are clearly not zero have the right sign. On those 13, BEB on G₀W₀'s levels is off by 22.7%, and misses the limits too. On 7 more (alcohols, oxides of nitrogen and C2H2), which are too few to judge, the two are off by 12.5% and 20.6%, or 16.1% and 19.5% with a rough value for SiMe4.", "The rates, and the cross sections away from the peak, aren't checked.", "On 240 measured photoelectron bands up to 20 eV, of 50 small closed-shell molecules with no metal (matched in order), G₀W₀ is off by a mean of 0.24 eV (1.6%) and at most 1.0 eV, which passes the limit of 3% that was set beforehand. On 58 measured first bands of closed shells, many with heavy atoms, G₀W₀ is off by a mean of 0.15 eV (1.3%) and at most 0.5 eV, which passes the limit of 3% that was set beforehand. Radicals' aren't checked.", "On 16 measured polarisabilities (of hydrides, halides, three metallocenes and OsO4), ωB97M-V is off by a mean of 0.31 Å³ (3.6%), which passes the limit of 6% that was set beforehand, as do its trends. It had no case like this one, so this counts as unchecked."], "vertical_ionisation_energy_eV": {"ωB97M-V": 6.94, "PBE0-D3(BJ)": 7.1, "r²SCAN-D4": 7.11, "B2GP-PLYP-D3(BJ)": 7.05, "CCSD(T)": 7.11}, "Hartree–Fock_orbitals_[binding_eV,kinetic_eV,electrons]": [[8.2, 22.6, 1, "moved to the ionisation energy"], [11.3, 35.5, 2], [11.5, 32.5, 2], [11.8, 29.1, 2], [13.6, 37.0, 1], [14.0, 37.7, 4], [14.2, 35.4, 1], [14.5, 26.5, 4], [14.8, 26.6, 6], [15.2, 24.7, 4], [15.5, 24.7, 2], [15.5, 29.8, 1], [15.8, 25.8, 2], [15.9, 32.3, 1], [16.3, 31.5, 1], [16.6, 29.2, 1], [19.7, 39.4, 2], [25.1, 33.0, 6], [26.0, 29.9, 4], [35.8, 70.4, 2], [304.7, 435.9, 10], [558.7, 794.3, 2]], "BEB_cross_section_Å²": {"8 eV": 0.21, "10 eV": 0.596, "12 eV": 1.04, "15 eV": 2.5, "20 eV": 7.53, "30 eV": 14.8, "50 eV": 20.6, "70 eV": 21.8, "100 eV": 21.2, "200 eV": 16.6, "500 eV": 9.66, "1000 eV": 5.83}, "its_peak": {"eV": 73, "Å²": 21.8}, "BEB_rate_coefficient_for_Maxwellian_electrons_m³_per_s": {"kT = 2 eV": {"value": 7.9e-16, "with_the_methods'_highest_and_lowest_ionisation_energies": [7.2e-16, 7.9e-16]}, "kT = 3 eV": {"value": 4.8e-15, "with_the_methods'_highest_and_lowest_ionisation_energies": [4.6e-15, 4.8e-15]}, "kT = 5 eV": {"value": 2.8e-14, "with_the_methods'_highest_and_lowest_ionisation_energies": [2.8e-14, 2.8e-14]}, "kT = 10 eV": {"value": 1.5e-13, "with_the_methods'_highest_and_lowest_ionisation_energies": [1.5e-13, 1.5e-13]}}, "on_G₀W₀'s_levels": {"G₀W₀_levels_[binding_eV,kinetic_eV,electrons,make-up]": [[7.5, 23.9, 1, "54% Si 3p"], [10.4, 39.8, 2, "57% C 2p, 24% O 2p"], [10.7, 35.0, 2, "60% C 2p"], [11.1, 29.8, 2, "68% C 2p"], [12.4, 43.0, 1, "48% O 2p, 27% C 2p"], [12.8, 41.1, 3, "42% O 2p, 31% C 2p"], [13.0, 37.0, 2, "44% C 2p, 27% O 2p"], [13.7, 27.0, 5, "58% C 2p, 38% H 1s"], [14.0, 26.8, 5, "58% C 2p, 34% H 1s"], [14.4, 25.3, 6, "57% C 2p, 32% H 1s"], [14.7, 26.0, 4, "52% C 2p, 26% H 1s"], [15.0, 26.2, 2, "50% C 2p"], [17.7, 38.0, 2, "53% O 2p"], [22.1, 33.9, 6, "52% C 2s, 37% H 1s"], [22.8, 30.4, 4, "49% C 2s, 33% H 1s"], [30.0, 70.4, 2, "74% O 2s"], [278.9, 435.5, 10, "99% C 1s", "DFT's"], [522.4, 793.8, 2, "100% O 1s", "DFT's"]], "BEB_cross_section_Å²": {"8 eV": 0.087, "10 eV": 0.412, "12 eV": 1.11, "15 eV": 3.34, "20 eV": 9.2, "30 eV": 17.2, "50 eV": 23.4, "70 eV": 24.5, "100 eV": 23.5, "200 eV": 18.3, "500 eV": 10.6, "1000 eV": 6.36}, "its_peak": {"eV": 70, "Å²": 24.5}, "BEB_rate_coefficient_for_Maxwellian_electrons_m³_per_s": {"kT = 2 eV": 7.4e-16, "kT = 3 eV": 5.3e-15, "kT = 5 eV": 3.3e-14, "kT = 10 eV": 1.7e-13}, "agreement": "Its first level, at 7.45 eV, is 7% above ωB97M-V's vertical ionisation energy. Its peak is 12% above that on Hartree–Fock's levels, and its rate at kT = 3 eV is 11% above theirs."}, "in_ωB97M-V": {"dipole_moment_D": 0.77, "mean_polarisability_Å³": 18.1}, "atoms_in_ωB97X-D3(BJ)_Å": "Si 0.000 0.000 0.000; C -0.090 -0.650 1.762; H -0.581 -1.635 1.790; H 0.911 -0.757 2.208; H -0.674 0.046 2.389; C -1.720 0.176 -0.721; H -2.311 0.876 -0.105; H -2.240 -0.795 -0.739; H -1.685 0.569 -1.748; C 1.579 2.749 2.414; Si 1.996 2.266 0.659; C 3.470 1.119 0.643; C 2.330 3.780 -0.373; O 0.695 1.492 -0.003; H 1.373 1.862 3.033; H 2.414 3.298 2.880; H 0.690 3.398 2.444; H 3.279 0.213 1.241; H 3.710 0.799 -0.384; H 4.360 1.616 1.061; H 2.561 3.504 -1.414; H 1.454 4.448 -0.386; H 3.185 4.349 0.026", "run_times": ["ωB97X-D3(BJ) relaxations of a neutral species, with its vibrations, and its single points in four functionals and with spin–orbit coupling, and its ions at that structure, its Hartree–Fock orbitals and its dipole in small fields, in PySCF (23 atoms): 1,530 s on 8 vCPUs (AMD EPYC).", "ωB97X-D3(BJ) single points of a neutral and its cation, with the neutral's Hartree–Fock orbitals and G0W0 levels, in PySCF (23 atoms): 337 s on 8 vCPUs (AMD EPYC)."]}